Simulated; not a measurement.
{"title": "On ZnF₂(110), HCOOH hands one HCOO to one Zn atom, and leaves with one of the surface's halogen atoms", "sort": "barrier of a ligand exchange", "process": "A model of a step in thermal atomic layer etching. Materials and reagents are varied systematically, so this pair needn't be a known or workable etch.", "equation": "F* + HCOOH → HCOO* + HF", "notation": "A star marks what is bound to the surface. Each gas is the one written molecule, though some would condense or form dimers, as those of Al and Ga do strongly.", "surface": "ZnF₂(110). The reacting atom is one of the top Zn atoms, chosen for its low coordination. It starts with 5 F as neighbours, of which no F is terminal. Only paths that hand the ligand to that atom were searched.", "series": [{"series": "On fluorides and fluorinated surfaces, HCOOH hands one HCOO to a metal atom, and leaves with one of the surface's halogen atoms", "what_changes": "the surface", "here": "ZnF₂(110)"}, {"series": "On the (110) face of a rutile difluoride, HCOOH hands one HCOO to a metal atom, and leaves with one of the surface's halogen atoms", "what_changes": "the compound", "here": "ZnF₂"}, {"series": "On ZnF₂(110), HL hands one L to one Zn atom, and leaves with one of the surface's halogen atoms", "what_changes": "the ligand L", "here": "HCOO"}], "method": {"slab": "The slab was cut from the crystal, at r²SCAN+rVV10's lattice, as a stoichiometric and nonpolar one whose ending the learned potential PET-MAD chose. Both its sides were relaxed in r²SCAN+rVV10 before its lowest atoms were held. For this record DFT relaxed all but the 40 held atoms of the slab's 144 (Zn₄₈F₉₆), in a periodic cell of 13.24 by 14.13 Å at 62° (1.65 nm²) that is 25 Å high.", "dft": "Plane-wave PAW DFT, with a cutoff of 570 eV (around which the plane waves fade out), the Γ point alone, Gaussian smearing of 0.02 eV and a dipole correction. Each gas is one molecule in a box, at the same cutoff. Structures were converged on r²SCAN+rVV10's own forces, to 0.03 eV/Å unless a doubt says otherwise, by our optimiser, in which a learned potential only chooses the next point. Each energy is then a single point with a search for lower electronic states, magnetic ones included. The values in HSE06-D3(BJ), rev-vdW-DF2, RPBE and ωB97M-V are such single points on r²SCAN+rVV10's structures, and not those methods' own minima or saddles. RPBE has no dispersion term, so can put a state that dispersion binds, as it does a large adsorbed molecule, far too high.", "search": "Paths were searched with the potential PET-MAD (PET-MAD-S 1.6, learned from r²SCAN without spin), with D3(BJ) added. From 32 choices of reacting atoms it relaxed 200 poses with the bonds half made, tried to climb from 37 of them to saddles, and drove the bonds from 20 other starts, and found 15 paths, repeats included. The choices were of these sorts: H goes to a bridging F that isn't bonded to that Zn atom; H goes to a bridging F of the same Zn atom. 5 of the lowest paths were then tried in DFT. The record gives one that runs downhill from the gas if there is one, and otherwise the lowest, preferring those without side reactions. Each saddle has a negative curvature in DFT, and was followed down on both sides. A lower path, or another reaction altogether, may exist. Any barrier between the gas and the path's start wasn't searched for in DFT. Where a path's products lie above its saddle, it was ranked mostly by their energy in the potential. The potential also searched for deeper bound states, from about 30 starts in which the ligand had already passed. In r²SCAN+rVV10, none had a rise to the products over 0.1 eV above the path's largest.", "zero_point_terms": "They are harmonic, from the vibrations of 20 atoms at and around the reacting bonds, with all the others held. None is given for a value whose free molecule isn't wholly among those atoms.", "warnings": "The optimiser's points go through the program's interface for dynamics, which can warn of a trajectory's energy whenever the search jumps to an unrelated structure. A real change of electronic state at a given structure shows against its single point, and is then listed as a doubt."}, "known_errors": ["This sort missed our check against the temperatures at which chlorosilanes begin to exchange Cl for F on fluoride powders, which tests only an order. Over 14 cases, the path's highest point over the free reagent in r²SCAN+rVV10 put 16 of 22 like pairs (73%) in the measured order, where the mark was 75% and chance gives 50%. No other reagent or sort of surface was tested. Si(CH₃)₄, which doesn't react, lay above SiCl₄ on 5 of the 5 fluorides that have both values, where the mark was 5 of 6. No single step's measured barrier was found.", "A search with twice the effort and another seed led DFT to a highest saddle or a product over 0.1 eV lower in 8 of 28 repeated cases (by up to 1.19 eV), and to another sort of outcome in 3. On bare oxides alone, it found a lower one in 4 of 7. A finer k-mesh changed 14 cases' energies by 0.003 eV on average (0.4% of their mean size), and by at most 0.01.", "Molecules and crystals passed our check of the changes between like cases, against measured or tabulated enthalpies, which include the vibrations that these energies lack. r²SCAN+rVV10's mean errors, with their shares of the enthalpies' mean size, were 0.17 eV (5%) for 19 sublimations of halides, 0.10 eV (9%) for 13 gaseous dimers and adducts, 0.31 eV (33%) for 9 gas reactions that each exchange two to four F for Cl (half of it from InF₃ alone) and 0.33 eV (35%) for 4 reactions that form gaseous acetylacetonates. In the first two groups its values mostly lie above the enthalpies. On r²SCAN+rVV10's structures the four shares were 4, 8, 50 and 52% in HSE06-D3(BJ); 11, 10, 39 and 46% in rev-vdW-DF2; 43, 42, 41 and 53% in RPBE; 4, 5, 35 and 24% in ωB97M-V.", "Energies are electronic ones, extrapolated to no smearing, with no zero-point, thermal or entropy terms and no spin–orbit coupling. They hold for this slab and coverage, and the slab's size wasn't varied for this case."], "doubts": ["Some of these results are doubtful; see the notes after them."], "reacting_bonds": {"site_and_mechanism": "H goes to a bridging F that isn't bonded to that Zn atom", "bonds_to_form": ["O148–Zn43", "H145–F130"], "bonds_to_break": ["H145–O146"], "bonds_free_to_break_or_stay": ["F130–Zn22", "F130–Zn24"]}, "outcome": "One saddle was found on the path. The step's largest rise is from the path's start to the products apart.", "values": [{"quantity": "barrier", "definition": "The energy of the saddle less that of the path's start.", "eV": {"r²SCAN+rVV10": 0.83, "HSE06-D3(BJ)": 0.98, "rev-vdW-DF2": 0.86, "RPBE": 1.15, "ωB97M-V": 0.89}, "agreement": "The slab's 4 methods with dispersion span 0.15 eV, or 18% of r²SCAN+rVV10's value.", "zero_point_term_to_add_eV": {"r²SCAN+rVV10": -0.08}}, {"quantity": "saddle's energy from the gas", "definition": "The energy of the saddle less that of the reactants apart. It's negative where the saddle lies below the gas's level.", "eV": {"r²SCAN+rVV10": -0.61, "HSE06-D3(BJ)": -0.34, "rev-vdW-DF2": -0.36, "RPBE": 0.51, "ωB97M-V": -0.45}, "agreement": "The slab's 4 methods with dispersion agree on the sign, and span 0.27 eV, or 44% of r²SCAN+rVV10's value. RPBE, without dispersion, has the opposite sign to r²SCAN+rVV10."}, {"quantity": "reverse barrier", "definition": "The energy of the saddle less that of the path's end.", "eV": {"r²SCAN+rVV10": 0.31, "HSE06-D3(BJ)": 0.4, "rev-vdW-DF2": 0.32, "RPBE": 0.45, "ωB97M-V": 0.35}, "agreement": "The slab's 4 methods with dispersion span 0.09 eV, or 29% of r²SCAN+rVV10's value.", "zero_point_term_to_add_eV": {"r²SCAN+rVV10": -0.05}}, {"quantity": "largest rise", "definition": "Each method's own largest rise from one state to a later one, between the reactants and the products, among the states that it calculated. In r²SCAN+rVV10 it's from the path's start to the products apart.", "eV": {"r²SCAN+rVV10": 1.25, "HSE06-D3(BJ)": 1.15, "rev-vdW-DF2": 1.1, "RPBE": 1.15, "ωB97M-V": 1.18}, "agreement": "The slab's 4 methods with dispersion span 0.15 eV, or 12% of r²SCAN+rVV10's value.", "zero_point_term_to_add_eV": {"r²SCAN+rVV10": -0.1}}, {"quantity": "adsorption energy", "definition": "The energy of the path's start less that of the reactants apart. It's negative where the gas binds, before it reacts. Only places near the reacting sites were searched.", "eV": {"r²SCAN+rVV10": -1.45, "HSE06-D3(BJ)": -1.32, "rev-vdW-DF2": -1.22, "RPBE": -0.63, "ωB97M-V": -1.34}, "agreement": "The slab's 4 methods with dispersion agree on the sign, and span 0.23 eV, or 16% of r²SCAN+rVV10's value. RPBE, without dispersion, has the same sign as r²SCAN+rVV10."}, {"quantity": "reaction energy", "definition": "The energy of the products apart less that of the reactants apart. It's negative where the step releases energy. The surface after was relaxed from this path's end, and may not be in its lowest form.", "eV": {"r²SCAN+rVV10": -0.19, "HSE06-D3(BJ)": -0.17, "rev-vdW-DF2": -0.12, "RPBE": 0.26, "ωB97M-V": -0.16}, "agreement": "The slab's 4 methods with dispersion agree on the sign, and span 0.07 eV, or 37% of r²SCAN+rVV10's value. RPBE, without dispersion, has the opposite sign to r²SCAN+rVV10."}, {"quantity": "reaction energy before anything leaves", "definition": "The energy of the path's end less that of the reactants apart.", "eV": {"r²SCAN+rVV10": -0.92, "HSE06-D3(BJ)": -0.74, "rev-vdW-DF2": -0.67, "RPBE": 0.06, "ωB97M-V": -0.81}, "agreement": "The slab's 4 methods with dispersion agree on the sign, and span 0.25 eV, or 27% of r²SCAN+rVV10's value. RPBE, without dispersion, has the opposite sign to r²SCAN+rVV10."}, {"quantity": "desorption energy of what leaves", "definition": "The energy of the products apart less that of the path's end. It includes the surface's relaxation afterwards, and no barrier to it was searched for.", "eV": {"r²SCAN+rVV10": 0.73, "HSE06-D3(BJ)": 0.57, "rev-vdW-DF2": 0.55, "RPBE": 0.2, "ωB97M-V": 0.64}, "agreement": "The slab's 4 methods with dispersion agree on the sign, and span 0.18 eV, or 25% of r²SCAN+rVV10's value. RPBE, without dispersion, has the same sign as r²SCAN+rVV10.", "zero_point_term_to_add_eV": {"r²SCAN+rVV10": -0.07}}, {"quantity": "reaction energy once the surface has settled", "definition": "The same equation's energy, with the surface after in the lowest form that a separate search found for the ligand on that atom. It was relaxed by DFT, at a cutoff of 570 eV throughout, and no path to it was calculated. This record's doubts don't cover that form.", "eV": {"r²SCAN+rVV10": -0.61, "rev-vdW-DF2": -0.49, "RPBE": -0.02, "HSE06-D3(BJ)": -0.54, "ωB97M-V": -0.62}, "agreement": "The slab's 4 methods with dispersion agree on the sign, and span 0.13 eV, or 21% of r²SCAN+rVV10's value."}], "rate_constants": {"about": "log₁₀ of rates in s⁻¹ over one saddle at one site, by harmonic transition-state theory. Each takes its method's energies, and r²SCAN+rVV10's quantum vibrations of the atoms that the zero-point terms cover, with those under 50 cm⁻¹ raised to that. The spread is that of the methods with dispersion. It isn't the whole error, since tunnelling, other paths, anharmonic motion and the other atoms' entropy are left out. None is given where a barrier is too low for the theory, or from a molecule that the method binds by under 3kT. They haven't been checked against measurements, and aren't rates of growth or etching.", "tables": [{"of": "From the path's start over the saddle. The molecule can desorb instead, so this doesn't rank gases by how readily they react. The products lie above this saddle, so the whole step can be far slower.", "rates": [{"celsius": 150, "log10_per_second": {"r²SCAN+rVV10": 2.9, "HSE06-D3(BJ)": 1.2, "rev-vdW-DF2": 2.5, "RPBE": -0.9, "ωB97M-V": 2.2}, "spread_in_decades": 1.7}, {"celsius": 250, "log10_per_second": {"r²SCAN+rVV10": 4.6, "HSE06-D3(BJ)": 3.2, "rev-vdW-DF2": 4.3, "RPBE": 1.6, "ωB97M-V": 4.0}, "spread_in_decades": 1.4}, {"celsius": 350, "log10_per_second": {"r²SCAN+rVV10": 5.7, "HSE06-D3(BJ)": 4.6, "rev-vdW-DF2": 5.5, "RPBE": 3.2, "ωB97M-V": 5.3}, "spread_in_decades": 1.1}]}, {"of": "Backwards from the path's end over the saddle. The molecule can desorb instead, so this doesn't rank gases by how readily they react.", "rates": [{"celsius": 150, "log10_per_second": {"r²SCAN+rVV10": 8.8, "HSE06-D3(BJ)": 7.7, "rev-vdW-DF2": 8.6, "RPBE": 7.1, "ωB97M-V": 8.2}, "spread_in_decades": 1.1}, {"celsius": 250, "log10_per_second": {"r²SCAN+rVV10": 9.3, "HSE06-D3(BJ)": 8.4, "rev-vdW-DF2": 9.2, "RPBE": null, "ωB97M-V": 8.8}, "spread_in_decades": 0.9}, {"celsius": 350, "log10_per_second": {"r²SCAN+rVV10": 9.6, "HSE06-D3(BJ)": 8.9, "rev-vdW-DF2": 9.6, "RPBE": null, "ωB97M-V": 9.3}, "spread_in_decades": 0.7}]}]}, "notes": ["In the potential, 1 of the 15 paths that were found reached the product with no saddle."], "states": {"about": "All of these are r²SCAN+rVV10's, unless a key names another method. An atom's number is its place in the cell, and a bonded neighbour is any atom within about 1.3 times the sum of the covalent radii, which at a saddle can be a mere contact. Energies count from the surface before the step, with any arriving gas far away. An imaginary wavenumber is from DFT's curvature along a direction that the optimiser's model gave, so its size is a lower limit. Stiff vibrations are the harmonic ones above 1300 cm⁻¹, of the atoms around the reacting bonds alone. A slab's gap and edges are those of the whole thin slab at its k-points, surface states and underside included, so they aren't the material's own. Where a molecule has no bound empty level, its LUMO is a state of its box. The dipole is the whole cell's, and is positive where its positive end is on top.", "in_order": [{"state": "the surface before the step", "is": "a minimum", "lengths_Å": {"F130–Zn22": 1.93, "F130–Zn24": 1.93}, "bonded_neighbours_Å": {"Zn22": "F129 1.93, F130 1.93, F97 2.08, F96 2.09, F98 2.12, F95 2.12", "Zn24": "F131 1.93, F130 1.93, F100 2.08, F99 2.09, F98 2.12, F101 2.12", "Zn43": "F87 1.96, F100 2.00, F97 2.00, F120 2.00, F123 2.00", "F130": "Zn24 1.93, Zn22 1.93"}, "bader_charges_e": {"Zn22": 1.52, "Zn24": 1.52, "Zn43": 1.52, "F130": -0.75}, "gap_eV": {"r²SCAN+rVV10": 3.8, "HSE06-D3(BJ)": 5.56}, "band_edges_from_the_vacuum_eV": {"r²SCAN+rVV10": {"highest_filled": -8.33, "lowest_empty": -4.53}, "HSE06-D3(BJ)": {"highest_filled": -9.63, "lowest_empty": -4.06}}, "dipole_e_Å": -0.01}, {"state": "the arriving gas", "is": "a molecule of CH₂O₂", "lengths_Å": {"H145–O146": 0.97}, "stiff_vibrations_per_cm": [1363, 1846, 3709], "bonded_neighbours_Å": {"H145": "O146 0.97", "O146": "H145 0.97, C147 1.34", "O148": "C147 1.20"}, "bader_charges_e": {"H145": 0.59, "O146": -1.15, "O148": -1.21}, "homo_lumo_gap_eV": {"r²SCAN+rVV10": 6.06, "HSE06-D3(BJ)": 7.47}}, {"state": "the path's start", "is": "a minimum", "energy_eV": -1.45, "lengths_Å": {"O148–Zn43": 2.0, "H145–F130": 1.49, "H145–O146": 1.01, "F130–Zn22": 2.01, "F130–Zn24": 2.01}, "stiff_vibrations_per_cm": [1330, 1501, 1724, 2901], "bonded_neighbours_Å": {"Zn22": "F129 1.94, F130 2.01, F97 2.05, F95 2.07, F98 2.08, F96 2.08", "Zn24": "F131 1.94, F130 2.01, F100 2.04, F101 2.08, F99 2.08, F98 2.08", "Zn43": "O148 2.00, F87 2.04, F123 2.05, F120 2.05, F100 2.06, F97 2.06", "F130": "Zn24 2.01, Zn22 2.01", "H145": "O146 1.01", "O146": "H145 1.01, C147 1.29", "O148": "C147 1.23, Zn43 2.00"}, "bader_charges_e": {"Zn22": 1.52, "Zn24": 1.53, "Zn43": 1.53, "F130": -0.77, "H145": 0.68, "O146": -1.22, "O148": -1.25, "sum over the atoms from the gas": 0.05}, "gap_eV": {"r²SCAN+rVV10": 3.83, "HSE06-D3(BJ)": 5.59}, "dipole_e_Å": 0.37}, {"state": "the saddle", "is": "a saddle", "energy_eV": -0.61, "lengths_Å": {"O148–Zn43": 2.0, "H145–F130": 1.11, "H145–O146": 1.29, "F130–Zn22": 2.05, "F130–Zn24": 2.89}, "angles_deg": {"O146–H145–F130": 175, "Zn22–F130–H145": 96, "Zn24–F130–H145": 145}, "imaginary_wavenumber_per_cm": 169, "stiff_vibrations_per_cm": [1412, 1530, 1689], "bonded_neighbours_Å": {"Zn22": "F129 1.94, F95 2.03, F97 2.05, F130 2.05, F98 2.05, F96 2.07", "Zn24": "F131 1.91, F98 1.97, F100 2.00, F101 2.02, F99 2.06", "Zn43": "O148 2.00, F87 2.02, F100 2.06, F123 2.06, F120 2.07, F97 2.10", "F130": "H145 1.11, Zn22 2.05", "H145": "F130 1.11", "O146": "C147 1.29", "O148": "C147 1.24, Zn43 2.00"}, "bader_charges_e": {"Zn22": 1.52, "Zn24": 1.52, "Zn43": 1.51, "F130": -0.76, "H145": 0.69, "O146": -1.25, "O148": -1.22}, "gap_eV": {"r²SCAN+rVV10": 3.81, "HSE06-D3(BJ)": 5.38}, "dipole_e_Å": 0.2}, {"state": "the path's end", "is": "a minimum", "energy_eV": -0.92, "lengths_Å": {"O148–Zn43": 1.94, "H145–F130": 0.96, "H145–O146": 3.32, "F130–Zn22": 2.27, "F130–Zn24": 3.03}, "stiff_vibrations_per_cm": [1487, 1611, 3316], "bonded_neighbours_Å": {"Zn22": "F97 1.95, F95 1.97, F98 2.00, F129 2.02, F96 2.05, F130 2.27", "Zn24": "F131 1.91, F98 1.98, F100 1.99, F101 2.00, F99 2.05", "Zn43": "O148 1.94, F120 2.03, F123 2.05, F87 2.06, F97 2.09, F100 2.11", "F130": "H145 0.96, Zn22 2.27", "H145": "F130 0.96", "O146": "C147 1.26, Zn42 1.95", "O148": "C147 1.26, Zn43 1.94"}, "bader_charges_e": {"Zn22": 1.51, "Zn24": 1.52, "Zn43": 1.5, "F130": -0.76, "H145": 0.75, "O146": -1.24, "O148": -1.24}, "gap_eV": {"r²SCAN+rVV10": 3.39, "HSE06-D3(BJ)": 4.81}, "dipole_e_Å": 0.16, "other_bonds_since_the_reactants": "Zn42–O146 formed"}, {"state": "the surface after the step", "is": "a minimum", "lengths_Å": {"O148–Zn43": 1.94}, "stiff_vibrations_per_cm": [1485, 1609], "bonded_neighbours_Å": {"Zn22": "F129 1.91, F97 1.94, F95 1.97, F98 2.01, F96 2.05", "Zn24": "F131 1.91, F101 1.97, F98 1.98, F100 1.99, F99 2.06", "Zn43": "O148 1.94, F120 2.02, F123 2.05, F87 2.06, F97 2.09, F100 2.12", "O146": "C147 1.26, Zn42 1.94", "O148": "C147 1.26, Zn43 1.94"}, "bader_charges_e": {"Zn22": 1.5, "Zn24": 1.51, "Zn43": 1.5, "O146": -1.24, "O148": -1.25}, "gap_eV": {"r²SCAN+rVV10": 3.35, "HSE06-D3(BJ)": 4.76}, "band_edges_from_the_vacuum_eV": {"r²SCAN+rVV10": {"highest_filled": -7.76, "lowest_empty": -4.4}, "HSE06-D3(BJ)": {"highest_filled": -8.7, "lowest_empty": -3.93}}, "dipole_e_Å": 0.11, "other_bonds_since_the_reactants": "Zn42–O146 formed"}, {"state": "the leaving gas", "is": "a molecule of HF", "lengths_Å": {"H145–F130": 0.92}, "stiff_vibrations_per_cm": [4093], "bonded_neighbours_Å": {"F130": "H145 0.92", "H145": "F130 0.92"}, "bader_charges_e": {"F130": -0.72, "H145": 0.72}, "homo_lumo_gap_eV": {"r²SCAN+rVV10": 9.74, "HSE06-D3(BJ)": 10.74}}]}, "structures": {"about": "Positions in Å of the reacting groups and the atoms that hold them, with the vacuum along +z. The minima and saddles are r²SCAN+rVV10's. The slab is periodic in its plane, so two bonded atoms may be printed a cell apart.", "the path's start": "Zn22 13.29 4.65 13.90; Zn24 13.29 7.83 13.91; Zn42 9.97 3.10 13.78; Zn43 9.98 6.24 13.99; F87 9.88 6.24 11.95; F95 13.40 3.09 12.54; F96 15.36 4.70 14.10; F97 11.24 4.62 13.85; F98 13.40 6.24 12.58; F99 15.36 7.79 14.11; F100 11.24 7.86 13.84; F101 13.40 9.40 12.55; F120 8.73 4.62 13.98; F123 8.73 7.87 13.99; F129 13.23 3.14 15.12; F130 13.17 6.24 15.13; F131 13.23 9.35 15.12; H145 12.33 6.12 16.35; O146 11.81 6.04 17.22; C147 10.53 6.10 17.05; O148 9.92 6.23 15.99; H149 9.97 6.01 17.98", "the saddle": "Zn22 13.27 4.56 13.81; Zn24 13.27 7.92 13.81; Zn42 10.08 3.15 13.93; Zn43 9.98 6.25 13.91; F87 9.82 6.30 11.90; F95 13.47 3.03 12.49; F96 15.31 4.71 14.11; F97 11.27 4.68 13.39; F98 13.42 6.29 12.71; F99 15.30 7.76 14.14; F100 11.27 7.85 13.85; F101 13.41 9.47 12.52; F120 8.72 4.60 13.84; F123 8.73 7.88 13.93; F129 13.23 3.06 15.04; F130 12.55 5.62 15.40; F131 13.24 9.32 15.10; H145 11.74 4.91 15.65; O146 10.73 4.17 15.95; C147 9.83 5.00 16.37; O148 9.67 6.13 15.89; H149 9.19 4.67 17.19", "the path's end": "Zn22 13.26 4.57 13.61; Zn24 13.26 7.97 13.80; Zn42 9.94 3.16 13.98; Zn43 9.92 6.19 13.97; F87 9.90 6.31 11.92; F95 13.43 2.95 12.50; F96 15.27 4.69 13.98; F97 11.32 4.69 13.56; F98 13.39 6.33 12.68; F99 15.27 7.76 14.11; F100 11.27 7.82 13.92; F101 13.37 9.49 12.51; F120 8.62 4.67 13.60; F123 8.73 7.86 13.99; F129 13.22 3.21 15.10; F130 13.18 5.57 15.65; F131 13.25 9.35 15.10; H145 13.16 4.63 15.84; O146 10.02 3.56 15.88; C147 9.98 4.70 16.42; O148 9.98 5.83 15.88; H149 9.96 4.70 17.52"}, "notes_on_the_results": {"doubts": ["This path leaves the surface 0.42 eV above its lowest form, so its reaction energy, and any rise to its products, overstate what the exchange has to cost."]}, "run_times": ["search for a molecule's low forms with the learned potential OrbMol-v2, 2 runs (2 to 5 atoms): 11 to 16 s each on 8 vCPUs (AMD EPYC).", "search for the step's paths with the learned potential PET-MAD and D3(BJ) (149 atoms): 4,891 s on 16 vCPUs (AMD EPYC).", "r²SCAN+rVV10 relaxation, with the learned potential PET-MAD choosing the steps, 11 runs (144 to 149 atoms): 42 to 107 s each on 16 vCPUs (AMD EPYC, Intel Xeon).", "r²SCAN+rVV10 single point, with a search for lower electronic states, 14 runs (144 to 149 atoms): 64 to 371 s each on 16 vCPUs (AMD EPYC, Intel Xeon, Intel Xeon 6975P-C).", "r²SCAN+rVV10 relaxation of a molecule in the DFT code, with the learned potential PET-MAD choosing the steps, 3 runs (2 to 5 atoms): 15 to 25 s each on 8 vCPUs (AMD EPYC, Intel Xeon).", "r²SCAN+rVV10 single point of a molecule in the DFT code, with a search for lower electronic states, 5 runs (2 to 5 atoms): 14 to 40 s each on 8 vCPUs (AMD EPYC, Intel Xeon).", "r²SCAN+rVV10 search for saddles and their ends in the DFT code, with the learned potential PET-MAD choosing the steps (149 atoms): 11,870 s on 16 vCPUs (Intel Xeon).", "rev-vdW-DF2 single point of a molecule in the DFT code, with a search for lower electronic states, 4 runs (2 to 5 atoms): 14 to 31 s each on 8 vCPUs (AMD EPYC).", "RPBE single point of a molecule in the DFT code, with a search for lower electronic states, 4 runs (2 to 5 atoms): 8 to 21 s each on 8 vCPUs (AMD EPYC).", "HSE06-D3(BJ) single point of a molecule in the DFT code, with a search for lower electronic states, 4 runs (2 to 5 atoms): 13 to 81 s each on 8 vCPUs (AMD EPYC, Intel Xeon).", "ωB97M-V single point of a molecule in the DFT code, with a search for lower electronic states, 4 runs (2 to 5 atoms): 36 to 93 s each on 8 vCPUs (AMD EPYC).", "rev-vdW-DF2 single point, with a search for lower electronic states, 3 runs (144 to 147 atoms): 43 to 177 s each on 16 vCPUs (AMD EPYC, Intel Xeon).", "RPBE single point, with a search for lower electronic states, 3 runs (144 to 147 atoms): 31 to 69 s each on 16 vCPUs (AMD EPYC, Intel Xeon).", "HSE06-D3(BJ) single point, with a search for lower electronic states, 2 runs (144 atoms): 15 to 18 s each on one H200.", "ωB97M-V single point, with a search for lower electronic states (144 atoms): 37 s on one H100.", "rev-vdW-DF2 single points on 4 structures in the DFT code, with a search for lower electronic states (149 atoms): 398 s on 16 vCPUs (Intel Xeon 6975P-C).", "RPBE single points on 4 structures in the DFT code, with a search for lower electronic states (149 atoms): 457 s on 16 vCPUs (Intel Xeon).", "HSE06-D3(BJ) single points on 4 structures in the DFT code, with a search for lower electronic states (149 atoms): 70 s on one H100.", "ωB97M-V single points on 4 structures in the DFT code, with a search for lower electronic states (149 atoms): 178 s on one H100.", "r²SCAN+rVV10 force constants by finite differences in the DFT code, 5 runs (144 to 149 atoms): 1,706 to 4,903 s each on 16 vCPUs (Intel Xeon).", "r²SCAN+rVV10 force constants by finite differences in the DFT code, 2 runs (2 to 5 atoms): 41 to 125 s each on 8 vCPUs (AMD EPYC, Intel Xeon).", "search for bound states with the learned potential PET-MAD and D3(BJ) (149 atoms): 491 s on 16 vCPUs (AMD EPYC).", "ωB97M-V single point, with a search for lower electronic states (144 atoms): 44 s on one H200.", "search for low forms with the learned potential PET-MAD and D3(BJ) (147 atoms): 1,285 s on 16 vCPUs (Intel Xeon).", "HSE06-D3(BJ) single point, with a search for lower electronic states (147 atoms): 609 s on 16 vCPUs (Intel Xeon).", "ωB97M-V single point, with a search for lower electronic states (147 atoms): 2,114 s on 16 vCPUs (Intel Xeon).", "r²SCAN+rVV10 relaxation of a molecule in the DFT code, with the learned potential OrbMol-v2 choosing the steps, 2 runs (2 to 5 atoms): 12 to 16 s each on 16 vCPUs (AMD EPYC)."]}